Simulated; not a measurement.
{"property": "adsorption energy beyond DFT", "adsorbate": "TiCl4", "adsorbate_name": "titanium tetrachloride", "adsorbate_formula": "Cl4Ti", "surface": "a free sheet of graphene", "series": ["Adsorption of compounds of Ti on a free sheet of graphene, changing the ligands", "Adsorption of the compounds MCl4 on a free sheet of graphene, changing the central atom M", "Adsorption of TiCl4 on layered materials, changing the material"], "definition": "The energy of the slab with one adsorbate, less those of the relaxed clean slab and the free adsorbate, so that a negative one means binding. It has no zero-point, thermal or spin–orbit term.", "slab": "The sheet has the bulk crystal's lattice, and one atom is held so that it can't drift. Its cell has 50 C, and one adsorbate on one side, which is 0.77 per nm².", "structures": "A value beyond DFT is from single points on r²SCAN+rVV10's lattice and structures, and not at its own minimum. The structure with the adsorbate is the lowest found in which it stays whole, from poses that learned potentials proposed. No atom of it is within bonding distance of the surface, and it has no ordinary hydrogen bond.", "methods": {"RPA": "Exact exchange and the RPA's correlation on PBEsol's orbitals, with PAW, cutoffs of 570 eV for the orbitals and 200 eV for the response, and the DFT code's own corrections for that cutoff and for the mesh. It takes the whole slab, without spin, in a cell 20 Å high, with a shifted 2×2 mesh, and the free adsorbate in a box. The slab has Fermi–Dirac smearing of 0.1 eV.", "the functionals": "Plane-wave PAW DFT, with a dipole correction and Gaussian smearing of 0.2 eV, extrapolated to none. r²SCAN+rVV10 relaxed the slabs at a cutoff of 570 eV with a shifted 3×3 mesh. rev-vdW-DF2 and RPBE-D3 are self-consistent single points on those structures, at 510 eV. D3 is the dftd3 library's, with zero damping for RPBE. The free adsorbate is in a box, at Γ with 0.01 eV of smearing. The DFT code's cutoffs are the middle of a smooth edge, and its single points have its search for lower electronic states. The slab's runs have no spin, and that with the adsorbate was tested for a magnetic state."}, "known_errors": {"beyond DFT": "This sort of face and adsorbate is unchecked against measurements. Against 7 measured energies of small molecules on graphite, RPA erred by 0.07 eV (24%) on average, nearly all by binding too weakly, which met our marks; r²SCAN+rVV10 erred by 0.01 eV (4%) in the same cases. In tests of convergence alone, a finer mesh or a higher response cutoff moved the RPA by 0.01 eV (1%) on average.", "the functionals": "Against 9 measured energies of hydrocarbons, N₂ and CO on graphite or graphene, r²SCAN+rVV10 passed our check. It missed them by 0.01 eV on average (3% of their mean), and changes between like cases by 0.02 eV (7%). The other methods' errors in the energies were 6% in rev-vdW-DF2 and 6% in RPBE-D3. None of those adsorbates had Cl or Ti, so this case counts as unchecked. In 76 adsorptions of molecules on silicon and, less often, its oxide and nitride, mostly weak ones, the mean differences from our values corrected to CCSD(T) were 8% (0.05 eV) for r²SCAN+rVV10, 10% for rev-vdW-DF2, 12% for ωB97M-V, 15% for RPBE-D3 and 17% for HSE06-D3. In 70 random cases, two searches that were at least as thorough as this one differed by over 0.05 eV in five (by up to 1.2 eV, or about 50%), and in a sixth only one of them found a minimum with the molecule whole. So a lower structure is missed in a few per cent or more. In 25 cases, 1.3 to 2 times the area moved the energy by 0.02 eV on average (1%), and 0.19 at most. In 27 cases on nine crystalline faces, a slab half as thick again moved it by 0.01 eV on average (1%) and 0.08 at most, but on rutile TiO₂(110) the thickness moved it by up to 0.3 eV (12%)."}, "adsorption_energy_eV": {"RPA": -0.42, "r²SCAN+rVV10": -0.4, "rev-vdW-DF2": -0.39, "RPBE-D3": -0.41}, "agreement": "All the methods agree on the sign.", "structure": {"about": "In Å, from the slab's nearest atom, with z along the outward normal.", "cell_ang": [[12.274, 0.0, 0.0], [-6.137, 10.629, 0.0], [0.0, 0.0, 21.0]], "adsorbate": ["Ti -2.44 1.42 4.06", "Cl -2.42 3.48 3.35", "Cl -0.66 0.37 3.37", "Cl -4.23 0.40 3.35", "Cl -2.45 1.43 6.23"], "nearest_atoms_of_the_slab": ["C 0.00 0.00 0.00", "C -2.45 4.25 -0.01", "C -4.91 0.00 -0.01", "C -1.23 3.54 -0.01", "C -4.91 1.42 -0.01", "C -1.23 -0.71 0.00", "C -3.68 -0.71 -0.01", "C 0.00 1.42 0.00", "C -3.68 3.54 -0.01", "C -1.23 2.13 -0.01", "C -3.68 2.13 -0.01", "C -2.45 0.00 -0.01"]}, "run_times": ["the RPA on PBEsol's orbitals, in the DFT code, 2 runs (50 to 55 atoms): 147 to 169 s each on one H200.", "the RPA on PBEsol's orbitals, for the free adsorbate, in the DFT code (5 atoms): 21 s on one H200."]}